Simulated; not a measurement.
{"formula": "LiNdTiO4", "space_group": "P4/nmm", "property": "dielectric response", "method": {"name": "r²SCAN perturbation theory, at 0 K", "program": "our DFT code", "known_error": "In our tests against measurements, in r²SCAN, electronic permittivities under 5, in transition metals' compounds, were typically 10% off (4 crystals), and static ones from 20 to 40 were 16% off (20, mostly measured at room temperature); in oxides with 4f in the core, three electronic ones were within 7% and four static ones under 30 were 1 to 22% off."}, "notes": ["The indices and the reflectance, at normal incidence, hold well below the gap and above the vibrations, and the polarisability is by Clausius and Mossotti's relation. A single permittivity is a mean over directions, and the single index and the reflectance follow from the mean electronic permittivity. The principal indices are listed lowest first, and the birefringence is their spread.", "Tensors have x along a and y in the plane of a and b, and a Born tensor is that of the atom at its site's listed position, with a row for each direction of the field. An element's sites are numbered in the structure's order.", "The listed frequencies are harmonic, at Γ and transverse, with each degenerate set given once. Stability away from Γ wasn't calculated.", "The remaining notes are on the crystal's structure and ground state.", "Nd is calculated as trivalent, with its 4f electrons held in the core, so their moment and levels are left out. Its PAW file is pslibrary's, regenerated with an added f projector that was set by agreement with VASP.", "The gap in r²SCAN is usually too narrow, but the 4f levels that are left out, above all Pr's and Tb's, can really lie inside a wide gap, and make the real one narrower still."], "structure": {"origin_choice": 2, "cell": {"a": 3.712, "c": 12.152}, "sites": [["Li", "2a", 0.75, 0.25, 0], ["Nd", "2c", 0.25, 0.25, 0.3833], ["Ti", "2c", 0.25, 0.25, 0.7925], ["O", "2c", 0.25, 0.25, 0.576], ["O", "2c", 0.25, 0.25, 0.939], ["O", "4f", 0.75, 0.25, 0.2485]], "relaxed_in": "r²SCAN", "starting_structure": "a calculated one from the Materials Project"}, "values": {"static_permittivity": 22.0, "electronic_permittivity": 4.51, "ionic_permittivity": 17.5, "refractive_index": 2.12, "principal_refractive_indices": [2.076, 2.149, 2.149], "birefringence": 0.072, "reflectance_below_the_gap": 0.13, "electronic_polarisability_Å3_per_formula_unit": 10.8, "static_permittivity_tensor": [[26.2, 0, 0], [0, 26.2, 0], [0, 0, 13.6]], "electronic_permittivity_tensor": [[4.62, 0, 0], [0, 4.62, 0], [0, 0, 4.31]], "born_charges_e": [{"site": "Li", "mean": 1.14, "tensor": [[1.0, 0, 0], [0, 1.0, 0], [0, 0, 1.43]]}, {"site": "Nd", "mean": 3.69, "tensor": [[3.66, 0, 0], [0, 3.66, 0], [0, 0, 3.74]]}, {"site": "Ti", "mean": 5.34, "tensor": [[5.82, 0, 0], [0, 5.82, 0], [0, 0, 4.38]]}, {"site": "O1", "mean": -2.5, "tensor": [[-2.45, 0, 0], [0, -2.45, 0], [0, 0, -2.6]]}, {"site": "O2", "mean": -2.08, "tensor": [[-1.27, 0, 0], [0, -1.27, 0], [0, 0, -3.71]]}, {"site": "O3", "mean": -2.79, "tensor": [[-1.99, 0, 0], [0, -4.78, 0], [0, 0, -1.62]]}], "infrared_active_frequencies_cm-1": [126, 172, 175, 233, 316, 319, 415, 488, 560, 606, 784], "permittivity_that_each_adds": [0.65, 0.19, 6.8, 0.39, 2.31, 4.72, 0.97, 0.33, 0.0, 0.89, 0.25], "other_optical_frequencies_cm-1": [73, 146, 164, 242, 252, 259, 312, 322, 324, 373, 438, 478, 532, 606, 854], "highest_polar_longitudinal_frequency_cm-1": 883}, "ground_state": {"method": "r²SCAN", "program": "our DFT code", "energy_above_hull_meV_per_atom": 14, "magnetic_order_without_4f_moments": "none"}, "notes_on_the_results": {"notes": ["Of the 17.5 that the ions add to the mean permittivity, 6.80 comes from the vibration at 175 cm⁻¹ (kinetic energy 90% O), 4.72 from that at 319 cm⁻¹ (79% O and 16% Ti) and 2.31 from that at 316 cm⁻¹ (52% O, 37% Li and 11% Nd). The lowest vibration that adds 0.1 or more is at 126 cm⁻¹ (38% Nd, 32% O, 19% Ti and 11% Li), and adds 0.65. The polar vibrations' mean frequency, weighted by what each adds and taken over inverse squares, is 222 cm⁻¹.", "The lowest optical vibration's kinetic energy is 79% Nd and 11% O, and the highest one's 73% O and 27% Ti.", "The structure's symmetry forbids piezoelectricity."]}, "run_times": {"this_property": ["Our DFT code, r²SCAN DFPT Γ-point phonons, permittivity and Born charges with their ground state (14 atoms, 100 k-points, 400-point k-mesh for the field's response in a reduced basis, 784-point k-mesh for the sum of the electric susceptibility): 3.0 min on 16 vCPUs (AMD EPYC)."]}}